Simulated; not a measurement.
{"material": "amorphous Hf₅₃Zr₄₇ oxynitride with 25% N", "nominal_atomic_percent": {"Hf": 19.08, "N": 16.0, "O": 48.0, "Zr": 16.92}, "how_its_cells_were_made": "The learned potential PET-MAD-S 1.6 cooled 6 melts of about 100 atoms (starting temperature 4300 to 4500 K) at 95 to 290 K/ps, with its pressure corrected to DFT's, to 45% of their starting temperature, and then to 300 K in a few ps. VASP, in r²SCAN+rVV10 without spin, then relaxed each glass's atoms and volume at 0 K. Springs kept the hot anions from pairing. So fast a quench leaves more disorder than a real glass has, and the composition may really crystallise or unmix.", "cell": "Number 2 of 6. One cell's values scatter about the glass's.", "atoms_in_the_cell": {"Hf": 19, "N": 16, "O": 48, "Zr": 17}, "structure": {"method": "A learned potential's quench, last relaxed in r²SCAN+rVV10 by our DFT code.", "cubic_cell_side_angstrom": 10.755, "positions_angstrom": {"Hf": [[3.34, 4.64, 5.9], [9.82, 7.42, 1.63], [7.56, 1.7, 4.96], [9.91, 8.29, 8.87], [9.86, 10.39, 6.23], [4.19, 6.96, 7.99], [9.78, 3.54, 10.31], [8.19, 1.81, 8.11], [2.12, 10.04, 8.04], [4.71, 10.71, 2.25], [1.07, 2.2, 5.5], [7.1, 5.96, 8.75], [10.31, 4.82, 6.87], [2.21, 9.15, 0.46], [7.26, 4.89, 1.03], [6.8, 4.68, 5.75], [1.44, 6.12, 9.71], [8.15, 10.08, 2.74], [9.72, 0.29, 10.5]], "N": [[1.55, 3.87, 6.9], [8.61, 8.15, 3.23], [5.5, 7.25, 9.52], [8.4, 1.92, 10.17], [6.2, 6.64, 1.13], [8.92, 10.54, 8.35], [2.6, 7.09, 0.67], [1.04, 4.21, 10.28], [3.39, 5.4, 9.17], [0.26, 6.51, 7.96], [9.11, 0.66, 1.64], [9.93, 3.2, 8.3], [0.29, 5.91, 2.33], [10.56, 6.11, 5.23], [5.56, 5.31, 7.42], [3.09, 6.64, 6.2]], "O": [[8.4, 5.85, 2.4], [8.55, 10.63, 4.62], [1.17, 1.07, 7.33], [8.48, 5.16, 10.12], [10.62, 8.77, 4.95], [7.14, 6.48, 4.83], [0.44, 9.61, 9.94], [5.35, 8.36, 6.69], [8.53, 8.97, 0.5], [0.36, 9.11, 7.39], [10.51, 3.53, 4.97], [6.09, 3.56, 2.01], [3.3, 2.5, 9.69], [6.53, 0.4, 6.42], [5.06, 4.64, 4.71], [5.93, 1.97, 8.87], [2.92, 2.11, 4.8], [8.84, 3.54, 1.5], [7.88, 7.85, 8.91], [9.25, 1.55, 6.27], [3.97, 0.13, 7.67], [6.32, 9.21, 2.17], [3.39, 4.53, 1.54], [2.66, 10.72, 9.89], [2.69, 10.1, 2.22], [4.69, 7.36, 3.52], [2.68, 4.63, 4.0], [5.99, 4.61, 10.11], [10.51, 7.16, 10.47], [0.52, 0.44, 4.71], [7.16, 2.94, 6.69], [5.74, 0.94, 0.7], [8.31, 5.54, 7.06], [0.47, 1.72, 10.55], [3.61, 1.83, 2.06], [6.18, 10.01, 9.28], [8.01, 3.59, 4.27], [2.39, 9.38, 5.92], [8.57, 8.68, 6.56], [4.45, 10.29, 4.34], [0.48, 8.9, 1.94], [2.62, 8.18, 8.73], [4.13, 2.93, 6.91], [2.14, 7.77, 3.97], [0.7, 3.12, 2.36], [6.78, 0.85, 3.03], [5.53, 2.17, 4.59], [4.42, 9.53, 0.48]], "Zr": [[7.48, 1.89, 1.32], [4.04, 8.32, 5.09], [2.2, 6.16, 2.65], [4.8, 3.65, 8.67], [6.64, 7.27, 3.01], [4.37, 3.38, 3.2], [1.3, 9.62, 3.7], [1.98, 2.84, 0.96], [6.46, 8.6, 0.02], [9.93, 4.34, 3.2], [1.14, 7.47, 6.17], [4.65, 0.59, 9.72], [4.44, 1.11, 5.86], [6.93, 9.49, 7.5], [8.98, 7.35, 5.09], [4.35, 6.0, 0.18], [1.41, 2.77, 8.59]]}}, "density": {"method": "The volume that VASP's r²SCAN+rVV10 gave after the learned potential's quench.", "known_error": "It was 4% from the measured density (root mean square) in 45 oxide glasses and dense films.", "g_per_cm3": 7.92}, "thermal_conductivity": {"method": "Calculated by the harmonic theory of Allen and Feldman, in r²SCAN+rVV10 without spin, by our plane-wave PAW DFT code. That relaxed the cell's atoms again at its volume, to 0.003 eV/Å, and found its force constants by perturbation theory, at 500 eV and Γ. They were interpolated to 4×4×4 wavevectors, with the long-ranged forces of the Born charges. A mode's diffusivity sums its couplings to the others by the heat flux, and we gave that sum's delta function a Gaussian's standard deviation of 1.1 meV, which is four spacings of the lower half of the modes. The modes have Bose–Einstein statistics, and the structure is frozen at every temperature. Anharmonicity, the long free paths of sound waves, any electrons' heat and a film's interfaces are left out.", "known_error": "It usually reads low, and it failed its check on films. For about 55 bulk oxide glasses at room temperature, it gave a median 0.8 of the measured value, and 0.65 to 1.1 for eight in ten. About a quarter of those were measured as diffusivities, which we multiplied by our own heat capacities. For 19 oxide and nitride films the median was 0.8 too, but that range was 0.5 to 1.6, and it predicted the changes between one laboratory's films no better than assuming none. In–Zn and In–Ga–Zn oxides read 0.45 to 0.75, and no oxide of Hf or Zr could be checked. Other temperatures are nearly unchecked, and the cold values can be much lower still, as Si₃N₄'s was at 100 K.", "at_300_k_w_per_m_k": 0.909, "along_x_y_and_z_at_300_k_w_per_m_k": [0.908, 0.871, 0.947], "by_temperature_w_per_m_k": {"100 K": 0.444, "150 K": 0.619, "200 K": 0.749, "250 K": 0.842, "300 K": 0.909, "400 K": 0.991, "500 K": 1.04, "600 K": 1.06}}, "dielectric_response": {"method": "Perturbation theory in r²SCAN+rVV10 by our DFT code, on a shifted 2×2×2 mesh, with the ions' part from the harmonic modes at Γ. One soft mode can dominate that part in a cell.", "known_error": "These weren't themselves checked against measurements. In 356 oxide cells both constants were a median 2% above those of a method in VASP, whose static constant erred by about 25% against measured oxides. That one was 1.6 to 1.8 times too high for five of nine films with much La or Zr, and only 0.4 to 0.6 of the four highest measured constants, those of Nb₂O₅, SrTa₂O₆, LaLuO₃ and a bismuth borate.", "electronic_dielectric_constant": 5.51, "static_dielectric_constant": 28.2, "mean_born_charges_e": {"Hf": 5.0, "N": -3.3, "O": -2.72, "Zr": 5.19}}, "notes_on_the_results": {"remarks": ["2 of the 6 melts showed Bragg peaks at first, and ended amorphous only when cooled again, faster."]}, "run_times": ["r²SCAN+rVV10 relaxation, perturbation theory with a field and Allen–Feldman sums in our DFT code (100 atoms): 747 s on 16 vCPUs (AMD EPYC)."]}